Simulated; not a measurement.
{"material": "amorphous SiO₂/largely crystalline HfO₂ with an oxide layer of 50% Nd and 50% Sc", "family": "dipole layers between amorphous silica and largely crystalline hafnia", "design": {"dopant": "Sc", "codopant": "Nd", "share": 50}, "added_cations_1e14_per_cm2": {"Nd": 3.63, "Sc": 3.63}, "method": "Learned potentials made this structure. NEP89 quenched the two films, and PET-MAD relaxed them, and then, with every mass set to 25 u, melted the middle of the stack at 5000 K, held it at 3200 K for 4.5 ps, cooled it to 1400 K in 9 ps and then to 100 K, and relaxed it. r²SCAN in our DFT code at 500 eV (PAW, Γ point, dipole correction) then relaxed it for up to 12 steps, towards 0.12 eV/Å. Atoms tagged 0 stayed where the potentials put them, and those tagged 2 moved as one body. The undoped stacks' and crystalline oxides' values were calculated beforehand in our DFT code, with the same PAW files. A threshold shift is the vacuum step of a blank, which is the same stack with a layer of HfO₂, less this stack's. The learned potential is poor for open 4f shells, so it melted La in place of Nd, and only the DFT relaxation tells the two apart. There Nd is trivalent, with its 4f electrons held in the core, so their levels are left out of the gap.", "check_against_measurements": "This method missed its check: for six elements, differences between mean shifts were 0.32 V off, where 0.25 was allowed and predicting no change gives 0.44. That supports a large change's direction, and not its size. The other quantities are unchecked. No measured shift was compared for Nd. Measured with Sc alone, in other stacks: −0.05 V for a whole film of its oxide, with fixed charge taken out (Adachi et al., ECS Transactions 11(4), 157, 2007).", "limits": "There is no silicon channel, gate metal or fixed charge, and the layer was put at the interface by hand. The potentials have no explicit long-range electrostatics. PET-MAD's energies favour large dipoles more than r²SCAN's do, so it probably exaggerates differences between layers. The slab's free faces can set its gap. The melt's height is fixed by an assumed volume for each oxide, which the added thickness mostly repeats.", "note": "This is one small glass. Its step scatters from glass to glass by 0.6 to 1.2 V, depending on the layer, so only the mean of many is a prediction. A state's shares are as our DFT code divides it among the atoms, and another division would give other shares.", "caution": "Some of these results are doubtful; see the notes after them.", "zero_of_the_shifts": "The blank only adds HfO₂ to HfO₂, which should shift nothing, yet its vacuum step lies 0.26 ± 0.05 V from that of the stack with no layer, for an unknown cause. So the zero of these shifts is unsure by about that much, and those from the blank were mostly more negative than the measured ones.", "threshold_shift_of_all_cells_V": {"mean": -0.433, "standard_error": 0.063, "cells": 128, "mean_from_the_stack_with_no_layer": -0.168}, "r2SCAN": {"vacuum_step_hafnia_less_silica_eV": -0.725, "slab_gap_eV": 4.165, "highest_filled_state_shares": {"O": 0.94, "Si": 0.02, "Hf": 0.0, "Sc": 0.02, "Nd": 0.02}, "lowest_empty_state_shares": {"O": 0.45, "Si": 0.03, "Hf": 0.26, "Sc": 0.22, "Nd": 0.04}, "threshold_shift_V": -0.281, "largest_force_left_eV_per_angstrom": 0.119, "dopants": {"Nd": {"effective_coordination_number": 4.87, "oxygen_bond_angstrom": 2.359, "share_of_its_oxygens_on_Si": 0.71, "share_of_its_oxygens_on_Hf": 0.29}, "Sc": {"effective_coordination_number": 5.07, "oxygen_bond_angstrom": 2.094, "share_of_its_oxygens_on_Si": 0.62, "share_of_its_oxygens_on_Hf": 0.38}}, "Si_O_Si_bridges": 40, "oxygens_on_one_Si": 18, "O_O_bonds": 0}, "structure_from_the_learned_potentials": {"cell_angstrom": [10.5, 10.5, 29.0], "elements": "O Si O Si O O O O O O Si O Si O O O O Si O Si O O O Si O O Si O O O O Si Si Si O O Si O Si O O O O O O O Si Si Si O Si O Si Si O Si O O O O Si O Si Si O O O O O O Si O O Hf O O Hf Hf Hf Hf O Hf O O Hf O Hf Hf Hf Hf O Hf O O O Hf O O Hf Hf O O O O O O O O O O O Hf Hf O O O O O Hf O Hf Hf O Hf Hf O O O Hf O O O O O O O Hf O O O O O O O O Sc O O Sc O O O O Nd O O O Nd Nd Sc O O Nd Sc", "tags": "01110011101001001010010001100110000011100011000111010000011110111111101121121222211212222111122112211222212212121121222121121112222112111112121111111111111111111111", "positions_angstrom": [[3.092, 1.121, 7.562], [1.381, 5.146, 14.741], [6.16, 2.652, 9.732], [5.298, 6.361, 11.506], [2.183, 6.984, 5.77], [3.866, 6.94, 7.811], [1.681, 2.08, 9.694], [7.055, 8.955, 9.552], [0.071, 3.176, 11.418], [9.058, 6.115, 8.48], [0.81, 9.479, 10.383], [5.565, 9.463, 7.403], [1.804, 0.98, 8.527], [10.221, 8.288, 9.871], [3.583, 2.873, 5.748], [0.832, 9.074, 6.409], [5.608, 8.02, 11.569], [8.568, 6.41, 6.969], [1.894, 9.992, 9.272], [7.041, 9.083, 7.965], [3.903, 4.361, 8.045], [0.299, 8.833, 14.336], [1.005, 6.893, 8.082], [4.42, 4.039, 6.53], [9.868, 6.897, 6.08], [7.707, 3.626, 13.907], [7.743, 10.385, 16.441], [9.535, 0.22, 5.401], [8.294, 2.97, 8.03], [8.42, 4.199, 10.323], [1.514, 8.742, 11.625], [8.001, 0.454, 5.934], [0.483, 0.132, 6.136], [3.167, 1.306, 5.956], [6.786, 10.088, 5.196], [8.024, 4.979, 6.347], [9.666, 4.538, 11.296], [6.357, 5.345, 12.231], [6.435, 1.719, 11.093], [7.524, 7.674, 7.211], [7.779, 2.079, 5.755], [0.487, 0.898, 7.582], [5.872, 0.157, 11.255], [8.048, 1.658, 10.677], [7.997, 10.326, 7.463], [5.934, 3.531, 6.737], [3.774, 6.914, 6.167], [7.803, 2.902, 9.58], [0.946, 1.816, 11.16], [0.116, 0.385, 10.904], [7.532, 3.424, 6.679], [7.961, 9.065, 12.061], [3.947, 5.738, 8.918], [5.308, 9.598, 5.806], [4.627, 8.132, 5.455], [0.841, 7.464, 6.558], [4.285, 0.281, 5.389], [2.067, 1.534, 12.293], [3.055, 8.547, 14.187], [0.134, 5.745, 10.498], [6.707, 9.166, 11.119], [4.343, 5.45, 5.702], [10.372, 6.748, 9.219], [6.305, 3.983, 13.228], [3.937, 6.271, 12.38], [9.357, 5.388, 12.588], [2.736, 5.659, 9.981], [5.249, 5.994, 9.906], [2.216, 6.473, 18.196], [1.712, 0.873, 5.324], [1.638, 7.915, 14.721], [1.73, 8.803, 16.253], [3.796, 3.101, 21.798], [6.07, 8.103, 17.775], [2.648, 1.332, 20.114], [8.997, 8.348, 23.752], [1.57, 8.449, 18.325], [10.294, 3.096, 23.38], [2.382, 8.349, 22.279], [5.046, 3.097, 23.382], [6.517, 10.097, 21.99], [6.564, 1.467, 18.476], [7.902, 1.431, 20.101], [9.046, 6.596, 21.794], [9.324, 10.102, 19.617], [8.996, 1.35, 23.752], [10.293, 6.596, 23.38], [10.295, 10.096, 23.381], [7.631, 1.347, 22.277], [1.242, 4.578, 17.595], [2.605, 8.324, 20.116], [3.946, 3.111, 19.727], [0.393, 1.792, 14.621], [9.046, 10.096, 21.795], [3.748, 8.35, 23.756], [6.516, 4.784, 18.62], [0.078, 2.839, 17.771], [3.747, 4.854, 23.756], [2.381, 4.85, 22.281], [3.773, 6.423, 19.657], [6.751, 1.175, 16.387], [0.938, 4.847, 23.802], [3.747, 1.35, 23.755], [8.997, 4.849, 23.753], [1.268, 6.599, 21.991], [10.356, 8.133, 19.336], [9.047, 3.097, 21.794], [6.19, 8.346, 23.8], [2.079, 1.052, 16.368], [6.519, 3.096, 21.991], [5.088, 6.067, 17.791], [5.045, 10.096, 23.381], [1.504, 1.346, 18.387], [7.984, 8.453, 20.142], [6.189, 1.347, 23.803], [1.844, 4.256, 13.418], [1.268, 3.097, 21.993], [1.268, 10.099, 21.992], [7.632, 4.847, 22.277], [10.433, 1.374, 19.832], [2.38, 1.348, 22.281], [8.978, 6.666, 19.672], [8.205, 0.036, 18.04], [7.631, 8.348, 22.277], [4.218, 10.018, 19.747], [2.019, 6.505, 15.584], [7.911, 3.222, 18.085], [3.796, 10.098, 21.797], [5.044, 6.596, 23.38], [6.517, 6.597, 21.99], [3.797, 6.6, 21.796], [3.636, 0.662, 14.358], [5.361, 3.144, 18.16], [0.939, 8.347, 23.804], [7.924, 4.815, 20.165], [2.551, 3.168, 18.242], [9.328, 3.116, 19.543], [7.275, 8.868, 16.306], [2.634, 4.796, 20.216], [0.939, 1.346, 23.804], [7.585, 6.561, 18.192], [6.189, 4.846, 23.802], [5.135, 1.368, 19.959], [2.926, 10.047, 18.209], [2.435, 4.177, 15.79], [2.172, 5.656, 11.865], [0.07, 4.836, 15.714], [10.251, 5.062, 19.031], [0.406, 10.483, 15.645], [5.059, 8.08, 19.599], [4.622, 8.239, 16.43], [5.156, 4.868, 20.066], [5.916, 2.598, 12.339], [8.983, 2.857, 15.503], [8.979, 0.316, 15.523], [1.15, 6.612, 13.533], [5.64, 10.101, 18.254], [3.454, 10.028, 12.457], [9.693, 7.7, 12.581], [2.273, 2.281, 14.478], [5.196, 4.291, 14.35], [0.298, 10.162, 17.969], [4.308, 5.95, 15.527], [3.51, 9.926, 15.995]]}, "structure_after_r2SCAN": {"cell_angstrom": [10.5, 10.5, 29.0], "elements": "O Si O Si O O O O O O Si O Si O O O O Si O Si O O O Si O O Si O O O O Si Si Si O O Si O Si O O O O O O O Si Si Si O Si O Si Si O Si O O O O Si O Si Si O O O O O O Si O O Hf O O Hf Hf Hf Hf O Hf O O Hf O Hf Hf Hf Hf O Hf O O O Hf O O Hf Hf O O O O O O O O O O O Hf Hf O O O O O Hf O Hf Hf O Hf Hf O O O Hf O O O O O O O Hf O O O O O O O O Sc O O Sc O O O O Nd O O O Nd Nd Sc O O Nd Sc", "tags": "01110011101001001010010001100110000011100011000111010000011110111111101121121222211212222111122112211222212212121121222121121112222112111112121111111111111111111111", "positions_angstrom": [[3.092, 1.121, 7.562], [1.495, 5.036, 14.566], [6.165, 2.585, 9.706], [5.353, 6.271, 11.488], [2.183, 6.984, 5.77], [3.866, 6.94, 7.811], [1.657, 2.115, 9.647], [7.073, 8.92, 9.544], [0.07, 3.152, 11.411], [9.058, 6.115, 8.48], [0.775, 9.491, 10.346], [5.565, 9.463, 7.403], [1.804, 0.98, 8.527], [10.201, 8.275, 9.853], [3.583, 2.873, 5.748], [0.832, 9.074, 6.409], [5.593, 7.955, 11.527], [8.568, 6.41, 6.969], [1.908, 9.998, 9.272], [7.041, 9.083, 7.965], [3.903, 4.361, 8.045], [0.388, 8.711, 14.196], [1.005, 6.893, 8.082], [4.42, 4.039, 6.53], [9.868, 6.897, 6.08], [7.905, 3.512, 13.716], [7.964, 10.273, 16.108], [9.535, 0.22, 5.401], [8.294, 2.97, 8.03], [8.419, 4.158, 10.319], [1.486, 8.758, 11.574], [8.001, 0.454, 5.934], [0.483, 0.132, 6.136], [3.167, 1.306, 5.956], [6.786, 10.088, 5.196], [8.024, 4.979, 6.347], [9.665, 4.52, 11.284], [6.452, 5.284, 12.172], [6.456, 1.654, 11.072], [7.524, 7.674, 7.211], [7.779, 2.079, 5.755], [0.487, 0.898, 7.582], [5.883, 0.087, 11.231], [8.063, 1.602, 10.646], [7.997, 10.326, 7.463], [5.934, 3.531, 6.737], [3.774, 6.914, 6.167], [7.804, 2.863, 9.576], [0.946, 1.801, 11.115], [0.077, 0.399, 10.828], [7.532, 3.424, 6.679], [7.963, 8.981, 12.063], [3.947, 5.738, 8.918], [5.308, 9.598, 5.806], [4.627, 8.132, 5.455], [0.841, 7.464, 6.558], [4.285, 0.281, 5.389], [2.134, 1.437, 12.145], [3.166, 8.428, 13.887], [0.143, 5.704, 10.456], [6.722, 9.093, 11.115], [4.343, 5.45, 5.702], [10.374, 6.731, 9.213], [6.461, 3.913, 13.175], [4.011, 6.095, 12.373], [9.36, 5.426, 12.536], [2.715, 5.72, 9.923], [5.265, 5.927, 9.884], [2.498, 6.368, 17.876], [1.712, 0.873, 5.324], [1.76, 7.818, 14.476], [1.958, 8.719, 15.975], [4.062, 2.978, 21.459], [6.339, 7.961, 17.435], [2.914, 1.198, 19.8], [9.263, 8.224, 23.414], [1.828, 8.325, 18.022], [10.56, 2.973, 23.042], [2.648, 8.226, 21.941], [5.312, 2.974, 23.044], [6.783, 9.974, 21.652], [6.803, 1.332, 18.144], [8.151, 1.322, 19.764], [9.312, 6.472, 21.456], [9.568, 9.973, 19.274], [9.263, 1.226, 23.414], [10.56, 6.473, 23.042], [10.561, 9.972, 23.043], [7.897, 1.223, 21.938], [1.5, 4.444, 17.387], [2.869, 8.213, 19.792], [4.22, 2.977, 19.398], [0.592, 1.735, 14.447], [9.312, 9.972, 21.456], [4.014, 8.226, 23.417], [6.763, 4.656, 18.25], [0.335, 2.705, 17.509], [4.013, 4.73, 23.418], [2.647, 4.726, 21.942], [4.045, 6.298, 19.322], [6.903, 1.005, 16.067], [1.204, 4.724, 23.464], [4.013, 1.227, 23.416], [9.263, 4.725, 23.415], [1.535, 6.475, 21.653], [10.599, 7.989, 18.984], [9.314, 2.974, 21.456], [6.456, 8.223, 23.462], [2.315, 0.945, 16.091], [6.785, 2.973, 21.653], [5.333, 5.957, 17.431], [5.311, 9.973, 23.043], [1.757, 1.219, 18.106], [8.234, 8.335, 19.792], [6.456, 1.223, 23.465], [1.92, 4.144, 13.243], [1.534, 2.974, 21.655], [1.534, 9.976, 21.654], [7.898, 4.723, 21.938], [10.683, 1.234, 19.547], [2.647, 1.225, 21.942], [9.221, 6.534, 19.337], [8.476, -0.027, 17.69], [7.897, 8.224, 21.939], [4.489, 9.875, 19.419], [2.124, 6.417, 15.347], [8.174, 3.093, 17.709], [4.062, 9.975, 21.458], [5.311, 6.473, 23.042], [6.784, 6.473, 21.651], [4.063, 6.476, 21.458], [3.827, 0.559, 14.08], [5.614, 3.008, 17.842], [1.205, 8.224, 23.466], [8.151, 4.677, 19.815], [2.819, 3.017, 17.938], [9.56, 2.972, 19.227], [7.583, 8.728, 15.997], [2.877, 4.672, 19.862], [1.205, 1.223, 23.466], [7.845, 6.426, 17.846], [6.456, 4.722, 23.464], [5.393, 1.232, 19.63], [3.193, 9.924, 17.888], [2.612, 4.114, 15.565], [2.214, 5.561, 11.786], [0.208, 4.704, 15.538], [10.497, 4.935, 18.767], [0.598, 10.404, 15.419], [5.322, 7.933, 19.263], [4.897, 8.163, 16.079], [5.414, 4.752, 19.707], [5.96, 2.555, 12.303], [9.192, 2.734, 15.321], [9.176, 0.281, 15.199], [1.218, 6.529, 13.333], [5.942, 9.94, 17.974], [3.489, 9.942, 12.217], [9.759, 7.669, 12.486], [2.476, 2.183, 14.29], [5.419, 4.224, 14.346], [0.543, 10.046, 17.672], [4.405, 5.961, 15.255], [3.73, 9.827, 15.681]]}, "notes_on_the_results": {"known_limit": "Where our DFT code holds a lanthanide's 4f shell in the core, it uses pslibrary's PAW files with an added f projector. That projector was set by agreement with VASP, so a repeat in VASP isn't wholly independent. "}, "run_times": ["melt and quench of 2 cells with the learned potential PET-MAD, 64 runs (164 atoms): 2,202 to 6,378 s each on 4 vCPUs (AMD EPYC, Intel Xeon).", "r²SCAN relaxation in our DFT code, 128 runs (164 atoms): 132 to 704 s each on 16 vCPUs (AMD EPYC, Intel Xeon).", "HSE06 single point in our DFT code, 4 runs (164 atoms): 435 to 778 s each on 16 vCPUs (AMD EPYC)."]}